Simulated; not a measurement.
{"formula": "AgNb2PS10", "space_group": "C2/c", "property": "electric field gradients and quadrupole couplings", "method": {"name": "r²SCAN+rVV10", "program": "dft", "known_error": "In our tests on 74 crystals, 83 quadrupole couplings of various elements lay typically 10% from the measured ones, and within 25% four times in five, though small ones can be far off."}, "notes": ["The gradients are for atoms at rest. Vzz is the tensor's principal value of largest size. A coupling is the size of eQVzz/h, for the isotope's tabulated quadrupole moment Q (Stone, IAEA, INDC(NDS)-0833, 2021). A site's number counts its element's sites in the structure's order.", "The remaining notes are on the crystal's structure and ground state.", "r²SCAN+rVV10 puts Cu's and Ag's filled d levels too high, so such a compound's gap is typically 0.6 to 1.1 eV too narrow, and can close."], "caution": "Some of these results are doubtful; see the notes after them.", "values": {"sites": {"Ag": {"Vzz_1e21_V_per_m2": 10.7, "asymmetry": 0.46}, "Nb1": {"Vzz_1e21_V_per_m2": 5.34, "asymmetry": 0.81, "Vzz_axis": "at 68° to its shortest bond (to S)", "isotope": "93Nb", "quadrupole_coupling_size_MHz": 41.3, "highest_NQR_line_MHz": 6.5}, "Nb2": {"Vzz_1e21_V_per_m2": -5.02, "asymmetry": 0.99, "isotope": "93Nb", "quadrupole_coupling_size_MHz": 38.8, "highest_NQR_line_MHz": 5.92}, "P": {"Vzz_1e21_V_per_m2": 1.44, "asymmetry": 0.72}, "S1": {"Vzz_1e21_V_per_m2": 16.4, "asymmetry": 0.37, "isotope": "33S", "quadrupole_coupling_size_MHz": 27.4, "highest_NQR_line_MHz": 14.0}, "S2": {"Vzz_1e21_V_per_m2": 21.1, "asymmetry": 0.1, "isotope": "33S", "quadrupole_coupling_size_MHz": 35.5, "highest_NQR_line_MHz": 17.8}, "S3": {"Vzz_1e21_V_per_m2": 14.5, "asymmetry": 0.06, "isotope": "33S", "quadrupole_coupling_size_MHz": 24.3, "highest_NQR_line_MHz": 12.1}, "S4": {"Vzz_1e21_V_per_m2": 20.0, "asymmetry": 0.16, "isotope": "33S", "quadrupole_coupling_size_MHz": 33.5, "highest_NQR_line_MHz": 16.8}, "S5": {"Vzz_1e21_V_per_m2": 15.0, "asymmetry": 0.49, "isotope": "33S", "quadrupole_coupling_size_MHz": 25.2, "highest_NQR_line_MHz": 13.1}, "S6": {"Vzz_1e21_V_per_m2": 16.2, "asymmetry": 0.66, "isotope": "33S", "quadrupole_coupling_size_MHz": 27.2, "highest_NQR_line_MHz": 14.5}, "S7": {"Vzz_1e21_V_per_m2": 19.2, "asymmetry": 0.42, "isotope": "33S", "quadrupole_coupling_size_MHz": 32.2, "highest_NQR_line_MHz": 16.5}, "S8": {"Vzz_1e21_V_per_m2": 19.5, "asymmetry": 0.14, "isotope": "33S", "quadrupole_coupling_size_MHz": 32.7, "highest_NQR_line_MHz": 16.4}, "S9": {"Vzz_1e21_V_per_m2": 21.4, "asymmetry": 0.25, "isotope": "33S", "quadrupole_coupling_size_MHz": 35.9, "highest_NQR_line_MHz": 18.1}, "S10": {"Vzz_1e21_V_per_m2": 19.4, "asymmetry": 0.16, "isotope": "33S", "quadrupole_coupling_size_MHz": 32.6, "highest_NQR_line_MHz": 16.4}}}, "structure": {"cell": {"a": 24.162, "b": 7.727, "c": 12.95, "beta": 95.42}, "sites": [["Ag", "8f", 0.055, 0.0227, 0.0871], ["Nb", "8f", 0.1375, 0.4348, 0.2127], ["Nb", "8f", 0.1397, 0.4443, 0.5045], ["P", "8f", 0.0966, 0.109, 0.3605], ["S", "8f", 0.0418, 0.0842, 0.8748], ["S", "8f", 0.0626, 0.3836, 0.0646], ["S", "8f", 0.0647, 0.3572, 0.3483], ["S", "8f", 0.0656, 0.3709, 0.6262], ["S", "8f", 0.1364, 0.0913, 0.2268], ["S", "8f", 0.1522, 0.1144, 0.4895], ["S", "8f", 0.156, 0.344, 0.8586], ["S", "8f", 0.2106, 0.3582, 0.0987], ["S", "8f", 0.2105, 0.452, 0.3709], ["S", "8f", 0.2141, 0.3914, 0.6447]], "relaxed_in": "r²SCAN+rVV10", "starting_structure": "a calculated one from the Materials Project"}, "ground_state": {"method": "r²SCAN+rVV10", "program": "dft", "energy_above_hull_meV_per_atom": 0, "magnetic_order": "none"}, "notes_on_the_results": {"notes": ["By Löwdin's projections, Nb1's d orbitals hold 4.04 electrons, and dxy + dx²−y² − (dxz + dyz)/2 − dz² is +0.30, with z along the axis of Vzz; Nb2's d orbitals hold 4.05 electrons, and dxy + dx²−y² − (dxz + dyz)/2 − dz² is −0.24, with z along the axis of Vzz. These counts move charge from anions to cations, so they compare only between sites with like neighbours, and to about 0.03 electron. A positive imbalance makes Vzz more positive, but uneven p orbitals, which aren't counted, often outweigh it.", "Where the asymmetry is near 1, Vzz's sign and axis say little."]}, "run_times": {"this_property": ["r²SCAN+rVV10 single point with electric field gradients (56 atoms, 36 k-points): 53 s on 16 vCPUs (AMD EPYC).", "r²SCAN+rVV10 single point (56 atoms, 36 k-points): 79 s on 16 vCPUs (AMD EPYC).", "Together these used 35 vCPU-minutes."]}}